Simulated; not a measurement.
{"formula": "Fe2PaVO8", "space_group": "I-4m2", "property": "orbital make-up of the electronic states", "method": {"name": "r²SCAN+U (U = 2.5 eV on Fe and 1 eV on V), with Löwdin's projections of the states", "program": "our DFT code", "known_error": "In our tests on eleven compounds of Cr to Ni, VASP's U, which acts on other orbitals than our DFT code's, gave the d states 1 to 9 points more of the valence edge, in one made the lowest empty state another band's, and moved the d states' centre up by up to 0.4 eV and the anion's p down by up to 0.6 in the five where those were compared, while another choice of orbitals often changes a share by 10 to 60% of itself."}, "notes": ["Our DFT code projects the states on free atoms' orbitals, made orthogonal by Löwdin's method, and our own script averages over energy, so counts and shares are approximate.", "A shell's centre is the mean energy of the middle 80% of its filled states, over all its element's atoms, and its marks are the means around their 10% and 90% points. Its count includes its share of the bonds, so a formally empty shell has one too.", "What a shell has below the lowest energy that is counted, as in the 2s bands of N, O and F, is left out, so its count can be short.", "Energies are from the valence-band top, and states are counted down to −12 eV. A shell may have gaps between its marks, so its centre is a mean and needn't be a level. Weight in a distant band can pull a mark far out, and the centre too.", "The U lowers the filled states of the shell that it acts on and raises the empty ones, so these figures depend on its size.", "In reality the 5f states of Pa are much changed by spin–orbit coupling and by correlation, which are left out, so their figures are only a rough guide.", "The shares of the highest filled and the lowest empty state are means over any states that are degenerate with them. Those within 0.3 eV can differ, since a flatter band nearby can outweigh that state.", "The rest of the states lies in shells that aren't named, such as most elements' outer s, or in no orbital, as between the atoms. Most metals' empty p shells aren't projected on, so their neighbours' counts and shares take in part of that weight.", "The d shell of Pa is wide enough to take in part of the neighbours' states, so its weight in the filled states can be too high.", "The remaining notes are on the crystal's structure and ground state.", "Few compounds of Pa have been made, so a missing competing phase is likelier than usual.", "In our tests on oxides, the gap in r²SCAN with a U missed measured ones by 0.5 eV on average, and was about as often too wide as too narrow.", "With spin–orbit coupling a gap in r²SCAN+U is usually too narrow, so it needn't be nearer the real one than the gap without.", "r²SCAN+U can choose the wrong magnetic order, or give one to a crystal that really has none."], "caution": "The crystal's structure or ground state is in some doubt; see the notes after the results.", "values": {"filled_shells": {"Fe 3d": {"electrons_per_atom": 5.7, "centre_eV": -5.85, "lower_mark_eV": -7.3, "upper_mark_eV": -2.0}, "Pa 6d": {"electrons_per_atom": 1.5, "centre_eV": -4.13, "lower_mark_eV": -6.1, "upper_mark_eV": -2.0}, "Pa 5f": {"electrons_per_atom": 1.5, "centre_eV": -2.5, "lower_mark_eV": -4.6, "upper_mark_eV": -0.6}, "V 3d": {"electrons_per_atom": 2.8, "centre_eV": -4.13, "lower_mark_eV": -6.0, "upper_mark_eV": -2.2}, "O 2p": {"electrons_per_atom": 4.8, "centre_eV": -3.1, "lower_mark_eV": -5.7, "upper_mark_eV": -1.1}}, "shares_within_0.3_eV_of_the_valence_band_top_percent": {"O 2p": 68, "Pa 5f": 12, "Fe 3d": 11, "Pa 6d": 1, "the rest": 8}, "shares_within_0.3_eV_of_the_conduction_band_bottom_percent": {"V 3d": 58, "Fe 3d": 20, "O 2p": 17, "Pa 6d": 1, "Pa 5f": 1, "the rest": 4}, "shares_of_the_highest_filled_state_percent": {"O 2p": 69, "Pa 5f": 13, "Fe 3d": 10, "the rest": 7}, "shares_of_the_lowest_empty_state_percent": {"V 3d": 59, "Fe 3d": 18, "O 2p": 15, "Pa 5f": 2, "Pa 6d": 1, "the rest": 6}}, "structure": {"cell": {"a": 6.535, "c": 6.734}, "sites": [["Fe", "2a", 0, 0, 0], ["Fe", "2c", 0, 0.5, 0.25], ["Pa", "2b", 0, 0, 0.5], ["V", "2d", 0, 0.5, 0.75], ["O", "8i", 0.2213, 0, 0.181], ["O", "8i", 0.314, 0, 0.5463]], "relaxed_in": "r²SCAN+U (U = 2.5 eV on Fe and 1 eV on V)", "starting_structure": "a calculated one from the Alexandria database"}, "ground_state": {"method": "r²SCAN+U", "program": "our DFT code", "energy_above_hull_meV_per_atom": 305, "magnetic_order": "antiferromagnetic"}, "notes_on_the_results": {"notes": ["The remaining notes are on the crystal's structure and ground state.", "The ground state's band edges weren't searched for again with spin–orbit coupling, so its gap with that may be too wide."]}, "run_times": {"this_property": ["Our DFT code, r²SCAN+U single point with density of states (48 atoms, 5×5×5 k-mesh, 9×9×9 k-mesh for the density of states, spin-polarised): 21 min on 16 vCPUs (Intel Xeon)."]}}